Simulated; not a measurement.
{"formula": "BaFeF5", "space_group": "C2/c", "property": "electric field gradients and quadrupole couplings", "method": {"name": "r²SCAN+U (U = 2.5 eV on Fe)", "program": "dft", "known_error": "In our tests on 74 crystals, none a known magnet or with a U, 83 quadrupole couplings lay typically 10% from the measured ones, but small ones can be far off, and in four salts with nearly degenerate d orbitals Fe's Mössbauer splittings were mostly 1.6 to 3 times too large."}, "notes": ["The gradients are for atoms at rest. Vzz is the tensor's principal value of largest size. A coupling is the size of eQVzz/h, for the isotope's tabulated quadrupole moment Q (Stone, IAEA, INDC(NDS)-0833, 2021). A site's number counts its element's sites in the structure's order.", "The gradients are those of the magnetic state, whose order, uneven filling of the orbitals or slight distortion can give a site a gradient or an asymmetry that the structure's symmetry forbids. Where it makes a site's atoms differ, the largest is given. An NQR line leaves out the hyperfine field of that order, which would split it.", "The remaining notes are on the crystal's structure and ground state.", "In our tests on five chlorides and bromides, the gap in r²SCAN with a U was up to 1.5 eV too narrow. We have tested no fluoride, whose gap may be several eV too narrow.", "r²SCAN+U can choose the wrong magnetic order, or give one to a crystal that really has none."], "structure": {"cell": {"a": 7.471, "b": 7.443, "c": 7.622, "beta": 93.32}, "sites": [["Ba", "4e", 0, 0.4575, 0.25], ["Fe", "4a", 0, 0, 0], ["F", "4e", 0, 0.0834, 0.25], ["F", "8f", 0.0573, 0.2423, 0.5641], ["F", "8f", 0.2514, 0.0515, 0.9976]], "relaxed_in": "r²SCAN+U (U = 2.5 eV on Fe)", "starting_structure": "a calculated one from the Alexandria database"}, "values": {"sites": {"Ba": {"Vzz_1e21_V_per_m2": 6.75, "asymmetry": 0.53, "Vzz_axis": "along a", "isotope": "137Ba", "quadrupole_coupling_size_MHz": 38.5, "highest_NQR_line_MHz": 20.2}, "Fe": {"Vzz_1e21_V_per_m2": 6.86, "asymmetry": 0.19}, "F1": {"Vzz_1e21_V_per_m2": 8.65, "asymmetry": 0.34}, "F2": {"Vzz_1e21_V_per_m2": 6.84, "asymmetry": 0.5}, "F3": {"Vzz_1e21_V_per_m2": 6.75, "asymmetry": 0.64}}}, "ground_state": {"method": "r²SCAN+U", "program": "dft", "energy_above_hull_meV_per_atom": 36, "magnetic_order": "antiferromagnetic"}, "notes_on_the_results": {"notes": ["The remaining notes are on the crystal's structure and ground state.", "The crystal lies 36 meV per atom above another structure of this formula, a measured one (COD 1000122) in space group P2_1/c."]}, "run_times": {"this_property": ["r²SCAN+U single point with electric field gradients (28 atoms, 96 k-points, spin-polarised): 23 s on 16 vCPUs (AMD EPYC)."]}}